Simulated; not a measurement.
{"formula": "LaNiSb", "space_group": "P6_3/mmc", "property": "surface energy and work function", "of": {"face": "(1 0 -1 0)", "termination": "half a plane of La, with NiSb at 1.27 Å beneath it as cut"}, "method": {"name": "r²SCAN on a slab", "program": "dft", "known_error": "In our r²SCAN tests, work functions were 0.2 eV too low on average and up to 0.7 (37 faces of 16 crystals), and five elements' mean surface energies within 21% of measurement; compounds' are untested."}, "notes": ["The slab has no spin, so any moment that Ni would take up at the face is left out.", "The surface stress is rough: in our test on one face of a metal, it went from 0.8 to 1.9 N/m with the mesh and the thickness.", "The cut leaves half of one plane on each side, and a face that ends in a whole plane can have very different values.", "The cut breaks 16.0 La–Ni (3.32 Å), 16.0 La–Sb (3.32 Å) and 5.3 Ni–Sb (2.54 Å) bonds per nm², for the two new faces together.", "The slab is bare and stoichiometric. A learned potential (PET-OMat) chose its cut and starting positions, from which r²SCAN relaxed it. A reconstruction may have been missed, and no other thickness was tried.", "The values leave out spin–orbit coupling."], "caution": "Some of these results are doubtful; see the notes after them.", "structure": {"cell": {"a": 4.396, "c": 8.54}, "sites": [["La", "2a", 0, 0, 0], ["Ni", "2c", "1/3", "2/3", 0.25], ["Sb", "2d", "1/3", "2/3", 0.75]], "relaxed_in": "r²SCAN", "starting_structure": "a calculated one from the Materials Project", "slab": {"atoms": 24, "thickness_A": 15.2, "surface_cell": {"a": 4.4, "b": 8.54, "gamma": 90.0}}}, "values": {"surface_energy_J_per_m2": 1.25, "work_function_eV": 1.71, "tensile_surface_stress_averaged_over_directions_N_per_m": 0.2, "outer_atoms_move_out_from_slab_middle_A": {"La": -0.14}}, "ground_state": {"method": "r²SCAN", "program": "dft", "energy_above_hull_meV_per_atom": 55, "magnetic_order": "none"}, "notes_on_the_results": {"notes": ["Relaxing forms new Ni–Sb bonds of 2.75 Å in place of severed ones.", "It moves Ni atoms by up to 1.2 Å, so the values are of a face that has rearranged, and may no longer end as it was cut.", "Another cut of this face gives 1.24 J/m²."]}, "run_times": {"this_property": ["The learned potential PET-OMat, first guess at the structure, which DFT may not use (6 atoms): 8 s on 4 vCPUs (AMD EPYC).", "The learned potential PET-OMat, screening and relaxations of candidate slabs, 3 runs (at most 112 atoms): from 27 s (1 face) to 6.7 min (13 faces) on 16 vCPUs, summing to 8.4 min.", "r²SCAN relaxation in a fixed cell, 5 runs (cell with vacuum): from 13 s (12 atoms, 81 k-points, 4 steps) to 95 s (30 atoms, 36 k-points, 5 steps) on 16 vCPUs (AMD EPYC), summing to 4.4 min.", "r²SCAN single point, 5 runs: from 36 s to 59 s (both of those: 24 atoms, 91 k-points, cell with vacuum) on 16 vCPUs (AMD EPYC), summing to 3.8 min.", "r²SCAN single point, 4 runs: from 14 s (6 atoms, 1,352 k-points) to 87 s (6 atoms, 1,495 k-points) on 4 vCPUs (AMD EPYC), summing to 3.4 min.", "Together these used 4.7 vCPU-hours.", "These runs were for 5 cuts of its faces together."]}}